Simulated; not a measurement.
{"formula": "AgSbOS", "space_group": "Pbcm", "property": "spin–orbit splittings at the band edges", "method": {"name": "r²SCAN with spin–orbit coupling", "program": "dft", "known_error": "In our tests on 11 semiconductors with no atom heavier than tellurium, r²SCAN's split-off energies were typically 5% under the measured ones (in Carrier and Wei, arXiv:cond-mat/0403409), while its gaps are usually too narrow, and its spin splittings have had only one test against measurement (Sakano et al., arXiv:1205.3005)."}, "notes": ["The bands, and so the gap, were made self-consistent with spin–orbit coupling, with no atom moved.", "The crystal has an inversion, which with time reversal keeps every level twofold, so no band's spins are split.", "Coordinates of k are in the reciprocal axes of the conventional cell.", "The remaining notes are on the crystal's structure and ground state.", "r²SCAN puts Cu's and Ag's filled d levels too high, so such a compound's gap is typically 0.6 to 1.1 eV too narrow, and can close."], "structure": {"cell": {"a": 9.88, "b": 5.742, "c": 10.704}, "sites": [["Ag", "8e", 0.0287, 0.1197, 0.1164], ["Sb", "4c", 0.4006, 0.25, 0], ["Sb", "4d", 0.3355, 0.818, 0.25], ["O", "8e", 0.4686, 0.5618, 0.6123], ["S", "4c", 0.8254, 0.25, 0], ["S", "4d", 0.2293, 0.2035, 0.25]], "relaxed_in": "r²SCAN", "starting_structure": "a calculated one from the Open Quantum Materials Database"}, "values": {"r²SCAN_gap_without_the_coupling_eV": 1.73, "r²SCAN_gap_with_the_coupling_eV": 1.7, "valence_top_at": "near k = (0.5, 0, 0.25)", "conduction_bottom_at": "near k = (0.5, 0.12, 0)", "valence_spin_splitting_meV": 0, "valence_spin_splitting_coefficient_α_eV_Å": 0, "conduction_spin_splitting_meV": 0, "conduction_spin_splitting_coefficient_α_eV_Å": 0}, "ground_state": {"method": "r²SCAN", "program": "dft", "energy_above_hull_meV_per_atom": 47, "magnetic_order": "none"}, "notes_on_the_results": {"notes": ["Without the coupling, neither edge is a threefold level that lies clear of the other bands, so no split-off energy is given."]}, "run_times": {"this_property": ["r²SCAN+SOC single point with band energies (32 atoms, 16 k-points, with a search for the band edges over many further k-points): 28 s on 16 vCPUs (AMD EPYC)."]}}